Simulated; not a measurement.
{"formula": "MnThI6", "space_group": "P-31m", "property": "refractive index and optical absorption", "method": {"name": "r²SCAN+U+rVV10 by independent particles, moved to HSE06's gap, without excitons, local fields, phonons or spin–orbit coupling", "program": "dft", "known_error": "We have no test on magnets, and in our tests on 54 other crystals with direct gaps over 1.2 eV, it missed the refractive index measured below the gap by 3% on average."}, "notes": ["In a magnet one shift for all transitions is crude, and those within an ion's own shell, which colour many such crystals, are missing. Local fields would lower the index and the absorption most for light polarised perpendicular to its chains. If p, d or f levels of I form a band edge, spin–orbit coupling mixes them, which can brighten a weak or forbidden transition, though not one that parity forbids, and can shrink the spread between polarisations.", "Spin–orbit coupling, which is left out, narrows the band gap by an estimated 0.09 eV, and may move the onsets by as much.", "The onsets share the error of HSE06's gap. We have no test on such magnets, and in our tests on 44 magnetic insulators of 3d metals HSE06 missed the measured gap by 0.7 eV on average.", "The remaining notes are on the crystal's structure and ground state.", "In our tests on five chlorides and bromides, the gap in r²SCAN with a U was up to 1.5 eV too narrow.", "r²SCAN+U+rVV10 can choose the wrong magnetic order, or give one to a crystal that really has none."], "caution": "Some of these results are doubtful; see the notes after them.", "structure": {"cell": {"a": 7.32, "c": 7.281}, "sites": [["Mn", "1a", 0, 0, 0], ["Th", "1b", 0, 0, 0.5], ["I", "6k", 0.3262, 0, 0.2352]], "relaxed_in": "r²SCAN+U+rVV10 (U = 1.7 eV on Mn)", "starting_structure": "a calculated one from the Alexandria database"}, "values": {"refractive_index_at_long_wavelengths": 2.13, "electronic_permittivity": 4.56, "refractive_index_at_589_nm": 2.24, "refractive_index_at_589_nm_by_polarisation": {"across c": 2.21, "along c": 2.31}, "birefringence_at_long_wavelengths": 0.088, "birefringence_at_589_nm": 0.106, "abbe_number": 14, "onset_of_direct_absorption_at_1_per_μm_eV": 3.29, "onset_above_band_gap_eV": 0.34, "onset_of_direct_absorption_at_10_per_μm_eV": 3.8, "direct_absorption_at_589_nm_per_μm": 0, "efficiency_of_an_ideal_solar_cell_0.5_μm_thick_by_direct_absorption_percent": 2.0}, "ground_state": {"method": "r²SCAN+U+rVV10", "program": "dft", "energy_above_hull_meV_per_atom": 42, "magnetic_order": "antiferromagnetic"}, "notes_on_the_results": {"notes": ["Every transition is moved up by 0.49 eV, which makes the least direct gap 2.96 eV, as in HSE06. That is also its band gap.", "The transition across r²SCAN+U+rVV10's least direct gap is forbidden or nearly so: its Kane energy 2|p|²/m is under 0.01 eV. The first transition at that point whose mean Kane energy is 1 eV or more lies 1.52 eV higher.", "Direct absorption that is under 1 per μm, but can still matter in a thick piece, begins at the least direct gap of 2.96 eV.", "Some polarisation reaches 1 per μm at 3.21 eV, and at 3.67 eV all of them do, a spread of 0.46 eV. By axis, it is first reached at 3.22 eV across c and 3.58 eV along c. In between, the strongest absorption falls back to 0.61 per μm, at 3.54 eV.", "Up to 10 eV, the mean ε₂, smoothed by 0.1 eV, has peaks of 5.8 at 4.9 eV and 7.3 at 7.3 eV.", "Sunlight (AM1.5G) offers 2.1 mA/cm² above the band gap of 2.96 eV, of which a film 500 nm thick on a mirror, with no reflection at its front, absorbs 0.8. With only the radiative loss of a perfect absorber with that gap, a film's efficiency would be 2.0%.", "The order of its spins splits polarisations that the given structure makes alike, so the spread of the onsets is unsure, and the birefringence may owe something to that order.", "The remaining notes are on the crystal's structure and ground state.", "The spins lie 7.3 Å or more apart and hardly couple, so they would be paramagnetic at all but the lowest temperatures."]}, "run_times": {"this_property": ["HSE06 single point with band energies (16 atoms, 12 k-points, bands at 5 k-points, spin-polarised): 95 s on 32 vCPUs (Intel Xeon).", "PBEsol+U single point (16 atoms, 4 k-points, spin-polarised): 17 s on 4 vCPUs (Intel Xeon).", "HSE06 single point (16 atoms, 12 k-points, spin-polarised): 32 s on 32 vCPUs (Intel Xeon).", "r²SCAN+U+rVV10 single point with independent-particle optics (16 atoms, 96 k-points, 275 bands, k·p interpolation between the k-points, spin-polarised): 6.0 min on 16 vCPUs (Intel Xeon).", "r²SCAN+U+rVV10 single point with independent-particle optics (16 atoms, 96 k-points, 1 k-point for the optics, 70 empty bands, spin-polarised): 2.2 min on 16 vCPUs (Intel Xeon).", "Together these used 3.3 vCPU-hours."]}}